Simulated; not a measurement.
{"formula": "Co3Ir2", "space_group": "R-3m", "property": "relaxed structure and formation energy", "method": {"name": "r²SCAN", "program": "dft", "known_error": "On magnetic metals in our tests, it missed measured formation enthalpies by 0.08 eV per atom and volumes by 2% on average. Its competing phases and elements may have used any of our builds. Put on one zero, their energies agreed within 0.13 meV per atom in nine of ten, but about one magnetic run in fifty ended in another state."}, "notes": ["A learned potential took the relaxation's first steps, and DFT finished it. No distortion of lower symmetry was looked for, except any that an order of spins or orbitals brings, so the crystal may be unstable against one.", "The values with spin–orbit coupling rest on a further run, with no atom moved and the spins started along c. All the others leave it out.", "The hull is built from a list of measured and predicted phases of these elements, in the same method. Most of those were relaxed by a learned potential and then loosely by DFT, which in a few left the potential's cell as it was.", "In our tests the cohesive energies of 22 transition metals missed by 0.4 eV per atom on average, and a compound carries its elements' errors in proportion.", "The states at the Fermi level are averaged over about 0.1 eV.", "A label such as Co1 counts that element's sites, in the structure's order.", "The formation energy is relative to ferromagnetic fcc Co (lower in r²SCAN than its usual form) and fcc Ir.", "r²SCAN puts the magnetic metals Cr, Fe and Co too low in energy beside many of their compounds, so one that has been made can seem unstable, most of all where that element is among its competing phases. In our tests, the formation energies of CoSb, Co₂P, Zr₂Co, HfCo₂, FeGe, FeSi and Cr₃Si lay about 0.1 to 0.2 eV per atom above measured ones, but those of Pt's alloys with Cr or Fe (CrPt₃, FePt, FePt₃ and Fe₃Pt) lay about as far below.", "r²SCAN can give a metal moments that are too large, or that the real one lacks, and can choose the wrong order."], "values": {"formation_energy_eV_per_atom": 0.058, "energy_above_hull_meV_per_atom": 58, "cohesive_energy_eV_per_atom": 5.63, "band_gap_eV": 0.0, "states_at_fermi_level_per_eV_per_atom": 1.0, "unenhanced_sommerfeld_coefficient_mJ_per_K2_per_mol_of_atoms": 2.35, "density_g_per_cm3": 14.83, "volume_Å3_per_atom": 12.57, "magnetic_order": "ferromagnetic", "kind_of_order_is_decided_in_this_method": true, "net_moment_μB_per_formula_unit": 6.89, "formation_energy_with_spin_orbit_eV_per_atom": 0.051, "band_gap_with_spin_orbit_eV": 0.0, "states_at_fermi_level_with_spin_orbit_per_eV_per_atom": 1.02, "dimensions_of_bonding": 3, "is_polar": false, "nearest_neighbours_Å": {"Co–Co": 2.45, "Co–Ir": 2.6}, "neighbours": {"Co1": "6 Ir at 2.60 Å and 6 Co at 2.64 Å [cuboctahedron]", "Co2": "9 Co (3 at 2.45 and 6 at 2.64 Å) and 3 Ir at 2.63 Å [cuboctahedron]", "Ir": "6 Co (3 at 2.60 and 3 at 2.63 Å) and 6 Ir at 2.64 Å [cuboctahedron]"}, "lowest_mixture_of_other_formulas": [{"formula": "Co", "share_of_atoms": 0.6}, {"formula": "Ir", "share_of_atoms": 0.4}], "energy_above_that_mixture_meV_per_atom": 58}, "structure": {"cell": {"a": 2.636, "c": 31.312}, "sites": [["Co", "3a", 0, 0, 0], ["Co", "6c", 0, 0, 0.1974], ["Ir", "6c", 0, 0, 0.4008]], "relaxed_in": "r²SCAN", "before_relaxation": {"source": "a calculated one from the Alexandria database", "space_group": "R-3m", "cell": {"a": 2.656, "c": 31.287}, "sites": [["Co", "3a", 0, 0, 0], ["Co", "6c", 0, 0, 0.1973], ["Ir", "6c", 0, 0, 0.4006]]}}, "notes_on_the_results": {"notes": ["Another structure of this formula, one from Alexandria in space group C2/m, lies 10 meV per atom above the crystal."]}, "run_times": {"relaxation_and_ground_state": ["The learned potential PET-OMat, first guess at the structure, which DFT may not use (5 atoms): 8 s on 4 vCPUs (Intel Xeon).", "r²SCAN single point, 15 runs: from 8 s (5 atoms, 675 k-points, light settings) to 31 s (5 atoms, 1,600 k-points, spin-polarised) on 4 vCPUs (AMD EPYC), summing to 4.5 min.", "r²SCAN single point, 5 runs (spin-polarised, light settings): from 13 s (10 atoms, 512 k-points) to 34 s (20 atoms, 400 k-points) on 16 vCPUs, summing to 97 s.", "r²SCAN relaxation, 6 runs (spin-polarised): from 9 s (5 atoms, 675 k-points, 5 steps) to 89 s (20 atoms, 180 k-points, 13 steps) on 16 vCPUs (AMD EPYC), summing to 3.4 min.", "r²SCAN single point with band energies (5 atoms, 1,600 k-points, bands at 315 k-points, spin-polarised): 14 s on 16 vCPUs (AMD EPYC).", "r²SCAN single point with density of states (5 atoms, 361 k-points, 2,888-point k-mesh for the density of states, spin-polarised): 20 s on 4 vCPUs (AMD EPYC).", "r²SCAN+SOC single point with density of states (5 atoms, 361 k-points, 2,888-point k-mesh for the density of states): 38 s on 16 vCPUs (Intel Xeon).", "Together these used 1.9 vCPU-hours."]}}